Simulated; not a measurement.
{"formula": "EuCo2Si2", "space_group": "I4/mmm", "property": "band gap", "method": {"name": "HSE06, without phonons or spin–orbit coupling", "program": "dft", "known_error": "In our tests HSE06 closed several narrow gaps, of up to 0.3 eV, and an optical one of 0.75 eV. A zero can also be false where the real crystal has a lower symmetry."}, "notes": ["The remaining notes are on the crystal's structure and ground state.", "r²SCAN puts Eu's filled 4f levels too high, which narrows the gap of a compound of divalent Eu or closes it, and its volume can be 5% too small. It also binds trivalent Eu too weakly, by about 0.6 eV for each Eu atom beyond its usual error, in our test against measurement.", "r²SCAN can choose the wrong magnetic order in a metal."], "caution": "The crystal's structure or ground state is in some doubt; see the notes after the results.", "values": {"band_gap_eV": 0.0}, "measured": ["Measured: band gap 0 eV (a metal, no gap)."], "structure": {"cell": {"a": 3.89, "c": 10.087}, "sites": [["Eu", "2a", 0, 0, 0], ["Co", "4d", 0, 0.5, 0.25], ["Si", "4e", 0, 0, 0.3636]], "relaxed_in": "r²SCAN", "starting_structure": "a calculated one from the Materials Project"}, "ground_state": {"method": "r²SCAN", "program": "dft", "energy_above_hull_meV_per_atom": 0, "band_gap_eV": 0.0, "magnetic_order": "ferromagnetic", "kind_of_order_is_decided_in_this_method": false}, "notes_on_the_results": {"notes": ["Neither spin has a gap at the Fermi level in HSE06.", "The remaining notes are on the crystal's structure and ground state.", "The magnetic order is undecided, since the lowest states are too close to rank with confidence."]}, "run_times": {"this_property": ["HSE06 single point with band energies, 2 runs (5 atoms, 243 k-points, bands at 11 k-points, spin-polarised): 2.5 to 3.5 min each on 16 vCPUs (AMD EPYC).", "PBEsol+U single point, 2 runs (5 atoms, 32 k-points, spin-polarised): 5 s each on 4 vCPUs (AMD EPYC).", "PBEsol+U search for the lowest filling of the orbitals (5 atoms, 32 k-points, spin-polarised, light settings): 4 s on 4 vCPUs (AMD EPYC).", "Together these used 97 vCPU-minutes."]}}